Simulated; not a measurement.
{"material": "amorphous SiO₂/largely crystalline HfO₂ with an oxide layer of 75% Sn and 25% Al", "family": "dipole layers between amorphous silica and largely crystalline hafnia", "design": {"dopant": "Sn", "codopant": "Al", "share": 25}, "added_cations_1e14_per_cm2": {"Al": 1.81, "Sn": 5.44}, "method": "Learned potentials made this structure. NEP89 quenched the two films, and PET-MAD relaxed them, and then, with every mass set to 25 u, melted the middle of the stack at 5000 K, held it at 3200 K for 4.5 ps, cooled it to 1400 K in 9 ps and then to 100 K, and relaxed it. r²SCAN at 500 eV (PAW, Γ point, dipole correction) then relaxed it for up to 12 steps, towards 0.12 eV/Å. Atoms tagged 0 stayed where the potentials put them, and those tagged 2 moved as one body. The undoped stacks' and crystalline oxides' values were calculated beforehand in the DFT code, with the same PAW files. A threshold shift is the vacuum step of a blank, which is the same stack with a layer of HfO₂, less this stack's.", "check_against_measurements": "This method missed its check: for six elements, differences between mean shifts were 0.32 V off, where 0.25 was allowed and predicting no change gives 0.44. That supports a large change's direction, and not its size. The other quantities are unchecked. Measured with Al alone, in other stacks: +40 mV for each 10¹⁴/cm² (Suarez-Segovia et al., IEEE Electron Device Letters), and +0.12 V for 0.56 nm of its oxide (Zheng et al., IEEE Transactions on Electron Devices, 2022). No measured shift was compared for Sn.", "limits": "There is no silicon channel, gate metal or fixed charge, and the layer was put at the interface by hand. The potentials have no explicit long-range electrostatics. PET-MAD's energies favour large dipoles more than r²SCAN's do, so it probably exaggerates differences between layers. The slab's free faces can set its gap. The melt's height is fixed by an assumed volume for each oxide, which the added thickness mostly repeats.", "note": "This is one small glass. Its step scatters from glass to glass by 0.6 to 1.2 V, depending on the layer, so only the mean of many is a prediction. A state's shares are as the DFT code divides it among the atoms, and another division would give other shares.", "zero_of_the_shifts": "The blank only adds HfO₂ to HfO₂, which should shift nothing, yet its vacuum step lies 0.26 ± 0.05 V from that of the stack with no layer, for an unknown cause. So the zero of these shifts is unsure by about that much, and those from the blank were mostly more negative than the measured ones.", "threshold_shift_of_all_cells_V": {"mean": 0.015, "standard_error": 0.067, "cells": 117, "mean_from_the_stack_with_no_layer": 0.282}, "r2SCAN": {"vacuum_step_hafnia_less_silica_eV": -1.023, "slab_gap_eV": 1.898, "highest_filled_state_shares": {"O": 0.95, "Si": 0.0, "Hf": 0.04, "Sn": 0.01, "Al": 0.0}, "lowest_empty_state_shares": {"O": 0.56, "Si": 0.06, "Hf": 0.0, "Sn": 0.38, "Al": 0.0}, "threshold_shift_V": 0.249, "largest_force_left_eV_per_angstrom": 0.474, "dopants": {"Al": {"effective_coordination_number": 4.35, "oxygen_bond_angstrom": 1.815, "share_of_its_oxygens_on_Si": 0.44, "share_of_its_oxygens_on_Hf": 0.44}, "Sn": {"effective_coordination_number": 4.44, "oxygen_bond_angstrom": 2.012, "share_of_its_oxygens_on_Si": 0.42, "share_of_its_oxygens_on_Hf": 0.5}}, "Si_O_Si_bridges": 39, "oxygens_on_one_Si": 18, "O_O_bonds": 0}, "structure_from_the_learned_potentials": {"cell_angstrom": [10.5, 10.5, 29.0], "elements": "O O O O O O Si O O O O Si O Si O O O O O O Si Si O O O Si O O Si Si O O Si O O O Si Si O O O Si O Si O Si O O O O O Si Si Si O O Si Si O Si O Si O Si O O O Si O O O Si O O O Hf O O O Hf Hf Hf O O O Hf Hf O O O O O O O O O O O Hf O O Hf O Hf O Hf O O Hf Hf O O Hf O O Hf Hf Hf O O O O O Hf Hf Hf O O O O O O Hf O O O Hf Hf O O Hf Hf O O Sn O O Al O O Sn Sn O O Sn O O O Sn O O Al Sn O O O O", "tags": "10001101011011010100010001101011110100110100101110011000110110110010001012112222121121221212222111111221211221212112211222212111121221121112221211111111111111111111111", "positions_angstrom": [[0.752, 8.381, 16.817], [0.661, 9.747, 8.112], [6.392, 0.08, 5.847], [7.056, 6.276, 7.737], [9.832, 2.275, 11.684], [6.72, 4.348, 9.679], [3.548, 4.322, 8.359], [9.294, 10.378, 11.516], [1.014, 5.761, 5.489], [1.839, 9.021, 10.35], [9.611, 3.658, 15.094], [2.032, 4.522, 5.788], [3.13, 7.132, 11.476], [5.914, 9.424, 9.758], [0.21, 8.219, 5.994], [8.747, 1.758, 9.332], [8.786, 9.761, 6.837], [3.531, 5.532, 9.394], [6.623, 9.384, 8.261], [3.448, 2.837, 9.006], [7.683, 5.137, 8.668], [3.296, 8.668, 10.982], [4.848, 4.446, 7.389], [6.923, 8.059, 5.911], [3.56, 4.6, 5.136], [10.339, 5.755, 9.386], [5.976, 3.273, 11.83], [0.083, 6.417, 7.9], [1.529, 10.227, 9.354], [8.781, 2.547, 7.861], [6.7, 8.551, 10.876], [2.702, 4.463, 11.454], [2.751, 0.442, 12.966], [3.587, 9.838, 12.083], [0.452, 0.403, 5.734], [0.392, 4.339, 12.756], [10.4, 6.648, 6.29], [6.131, 1.59, 6.414], [10.377, 4.214, 10.013], [7.661, 7.913, 13.145], [1.228, 3.154, 5.339], [9.927, 3.86, 11.585], [7.602, 1.926, 6.973], [0.953, 1.858, 6.3], [1.072, 6.368, 10.23], [5.069, 4.354, 5.782], [8.737, 6.032, 9.58], [4.44, 8.734, 9.824], [8.405, 4.398, 11.837], [2.431, 1.623, 6.909], [10.278, 2.245, 7.354], [9.452, 5.049, 15.896], [9.692, 1.129, 10.573], [3.51, 1.493, 8.102], [5.62, 2.829, 5.462], [5.017, 1.381, 7.568], [6.43, 7.564, 12.167], [6.899, 4.528, 11.312], [8.871, 6.285, 5.804], [2.55, 5.844, 10.681], [0.712, 0.955, 9.965], [7.275, 6.494, 6.145], [6.391, 5.993, 11.702], [0.661, 9.767, 17.63], [2.263, 4.556, 7.4], [8.531, 4.134, 7.729], [5.781, 0.531, 10.234], [10.399, 9.663, 6.666], [6.222, 5.468, 5.39], [3.064, 0.186, 8.911], [1.198, 0.242, 12.863], [7.186, 9.444, 6.726], [3.287, 7.554, 17.943], [4.097, 10.32, 23.852], [5.929, 6.798, 18.24], [9.26, 8.033, 19.666], [9.334, 2.673, 21.85], [7.593, 7.88, 23.806], [7.599, 10.322, 23.854], [5.844, 3.921, 23.434], [6.143, 2.689, 19.739], [7.596, 1.262, 22.329], [8.974, 6.87, 18.193], [0.197, 2.978, 17.674], [4.095, 2.627, 23.801], [4.049, 0.411, 18.612], [4.1, 6.507, 22.328], [9.346, 0.143, 22.04], [0.652, 7.342, 20.082], [4.094, 5.07, 23.86], [1.878, 9.83, 18.747], [2.34, 2.667, 21.849], [0.6, 5.066, 23.864], [9.341, 7.921, 21.849], [5.848, 0.144, 22.037], [2.638, 4.49, 18.812], [0.585, 1.379, 20.17], [7.899, 3.904, 19.655], [1.994, 2.816, 19.785], [7.719, 1.426, 20.166], [5.602, 4.284, 18.656], [5.849, 9.172, 23.426], [5.842, 2.67, 21.846], [4.174, 5.653, 18.219], [7.594, 5.071, 23.864], [9.503, 2.611, 19.514], [5.514, 9.376, 17.957], [0.59, 2.624, 23.805], [9.343, 3.921, 23.439], [5.783, 8.141, 19.729], [5.848, 5.391, 22.044], [0.397, 3.92, 20.072], [7.596, 6.51, 22.334], [3.42, 5.214, 16.452], [5.872, 1.301, 18.289], [2.35, 9.169, 23.427], [0.6, 6.504, 22.332], [7.498, 10.428, 18.012], [10.19, 8.732, 14.129], [2.356, 7.916, 21.842], [7.589, 2.628, 23.807], [4.103, 7.877, 23.8], [9.348, 5.394, 22.052], [2.481, 8.122, 19.742], [4.096, 1.258, 22.327], [0.915, 7.324, 15.156], [4.112, 9.425, 20.057], [8.188, 4.806, 16.84], [1.982, 6.02, 14.015], [0.605, 7.875, 23.799], [7.541, 6.772, 20.278], [2.348, 5.389, 22.042], [9.347, 9.173, 23.432], [4.186, 4.579, 13.79], [9.728, 9.725, 18.444], [0.598, 10.316, 23.857], [7.506, 5.541, 18.532], [1.872, 4.02, 16.9], [4.058, 1.842, 20.146], [2.344, 0.141, 22.038], [0.595, 1.256, 22.331], [2.346, 3.92, 23.434], [8.58, 1.586, 17.595], [5.849, 7.919, 21.842], [4.066, 6.51, 14.2], [2.881, 8.051, 15.051], [7.499, 9.241, 19.641], [2.529, 1.175, 15.976], [2.788, 2.046, 17.712], [9.29, 0.773, 14.485], [4.268, 8.556, 16.462], [2.272, 4.088, 13.381], [5.048, 7.762, 12.954], [3.245, 0.637, 14.453], [8.352, 8.262, 14.889], [3.201, 1.891, 12.192], [4.074, 6.719, 20.193], [3.547, 10.375, 16.732], [4.786, 1.969, 11.086], [7.718, 9.379, 16.32], [9.292, 6.486, 15.067], [10.048, 10.374, 13.174], [9.782, 1.905, 16.01], [5.396, 7.212, 15.59], [0.843, 0.509, 16.526], [0.516, 5.478, 16.374], [1.971, 2.859, 15.212]]}, "structure_after_r2SCAN": {"cell_angstrom": [10.5, 10.5, 29.0], "elements": "O O O O O O Si O O O O Si O Si O O O O O O Si Si O O O Si O O Si Si O O Si O O O Si Si O O O Si O Si O Si O O O O O Si Si Si O O Si Si O Si O Si O Si O O O Si O O O Si O O O Hf O O O Hf Hf Hf O O O Hf Hf O O O O O O O O O O O Hf O O Hf O Hf O Hf O O Hf Hf O O Hf O O Hf Hf Hf O O O O O Hf Hf Hf O O O O O O Hf O O O Hf Hf O O Hf Hf O O Sn O O Al O O Sn Sn O O Sn O O O Sn O O Al Sn O O O O", "tags": "10001101011011010100010001101011110100110100101110011000110110110010001012112222121121221212222111111221211221212112211222212111121221121112221211111111111111111111111", "positions_angstrom": [[1.102, 9.007, 16.726], [0.661, 9.747, 8.112], [6.392, 0.08, 5.847], [7.056, 6.276, 7.737], [10.179, 2.438, 11.672], [6.703, 4.327, 9.649], [3.548, 4.322, 8.359], [9.197, 10.683, 11.673], [1.014, 5.761, 5.489], [1.897, 9.046, 10.372], [9.924, 4.254, 15.122], [2.032, 4.522, 5.788], [3.167, 7.148, 11.459], [5.985, 9.435, 9.77], [0.21, 8.219, 5.994], [8.784, 1.871, 9.386], [8.786, 9.761, 6.837], [3.542, 5.532, 9.389], [6.623, 9.384, 8.261], [3.448, 2.837, 9.006], [7.683, 5.137, 8.668], [3.346, 8.698, 11.037], [4.848, 4.446, 7.389], [6.923, 8.059, 5.911], [3.56, 4.6, 5.136], [10.33, 5.827, 9.39], [5.862, 3.35, 11.844], [0.083, 6.417, 7.9], [1.537, 10.219, 9.359], [8.781, 2.547, 7.861], [6.849, 8.568, 10.823], [2.596, 4.535, 11.46], [2.727, 0.555, 12.835], [3.587, 9.792, 12.212], [0.452, 0.403, 5.734], [0.274, 4.769, 12.697], [10.4, 6.648, 6.29], [6.131, 1.59, 6.414], [10.402, 4.302, 9.983], [7.764, 7.815, 13.14], [1.228, 3.154, 5.339], [9.967, 4.001, 11.565], [7.602, 1.926, 6.973], [0.953, 1.858, 6.3], [1.081, 6.473, 10.186], [5.069, 4.354, 5.782], [8.72, 6.06, 9.582], [4.504, 8.785, 9.899], [8.372, 4.254, 11.766], [2.431, 1.623, 6.909], [10.278, 2.245, 7.354], [9.721, 5.564, 16.033], [9.75, 1.283, 10.633], [3.51, 1.493, 8.102], [5.62, 2.829, 5.462], [5.017, 1.381, 7.568], [6.558, 7.573, 12.098], [6.876, 4.516, 11.283], [8.871, 6.285, 5.804], [2.542, 5.906, 10.638], [0.691, 0.915, 9.968], [7.275, 6.494, 6.145], [6.467, 6.016, 11.627], [0.959, 10.39, 17.522], [2.263, 4.556, 7.4], [8.531, 4.134, 7.729], [5.898, 0.54, 10.225], [10.399, 9.663, 6.666], [6.222, 5.468, 5.39], [3.064, 0.186, 8.911], [1.209, 0.16, 12.915], [7.186, 9.444, 6.726], [3.632, 8.218, 17.857], [4.378, 10.992, 23.755], [6.209, 7.439, 18.122], [9.536, 8.671, 19.548], [9.614, 3.345, 21.754], [7.874, 8.552, 23.71], [7.88, 10.994, 23.758], [6.125, 4.593, 23.338], [6.409, 3.306, 19.657], [7.876, 1.934, 22.233], [9.213, 7.482, 18.098], [0.607, 3.603, 17.68], [4.375, 3.299, 23.705], [4.341, 1.077, 18.437], [4.38, 7.179, 22.232], [9.627, 0.815, 21.944], [0.941, 8.037, 19.955], [4.374, 5.742, 23.763], [2.191, 10.505, 18.615], [2.62, 3.339, 21.753], [0.88, 5.739, 23.768], [9.622, 8.593, 21.752], [6.129, 0.816, 21.941], [2.934, 5.097, 18.676], [0.831, 2.038, 20.076], [8.137, 4.562, 19.713], [2.223, 3.466, 19.698], [7.997, 2.085, 20.088], [5.88, 4.932, 18.606], [6.129, 9.844, 23.33], [6.123, 3.342, 21.75], [4.459, 6.304, 18.197], [7.875, 5.744, 23.767], [9.753, 3.29, 19.459], [5.774, 10.014, 17.846], [0.87, 3.297, 23.708], [9.624, 4.594, 23.342], [6.064, 8.818, 19.622], [6.128, 6.063, 21.948], [0.683, 4.597, 20.039], [7.877, 7.182, 22.238], [3.793, 5.902, 16.338], [6.18, 1.944, 18.17], [2.63, 9.841, 23.331], [0.881, 7.176, 22.235], [7.778, 11.056, 17.848], [9.951, 9.156, 14.252], [2.636, 8.588, 21.746], [7.869, 3.3, 23.711], [4.384, 8.55, 23.703], [9.628, 6.066, 21.956], [2.778, 8.811, 19.643], [4.376, 1.93, 22.23], [0.877, 7.905, 15.13], [4.405, 10.099, 19.942], [8.555, 5.162, 17.044], [1.934, 6.58, 14.011], [0.885, 8.547, 23.702], [7.805, 7.45, 20.189], [2.628, 6.061, 21.945], [9.628, 9.845, 23.336], [4.102, 5.026, 13.72], [10.028, 10.33, 18.32], [0.878, 10.988, 23.761], [7.752, 6.153, 18.55], [2.207, 4.607, 16.808], [4.333, 2.485, 20.009], [2.625, 0.813, 21.942], [0.876, 1.929, 22.235], [2.626, 4.592, 23.338], [8.922, 2.219, 17.565], [6.129, 8.591, 21.746], [4.152, 6.899, 14.262], [3.186, 8.478, 15.053], [7.778, 9.894, 19.493], [2.81, 1.758, 15.793], [3.148, 2.68, 17.471], [9.544, 1.444, 14.453], [4.599, 9.166, 16.331], [2.143, 4.654, 13.389], [5.157, 7.868, 12.818], [3.279, 1.166, 14.198], [8.042, 8.495, 14.928], [3.045, 1.744, 11.685], [4.346, 7.369, 20.095], [3.908, 11.014, 16.512], [4.851, 1.932, 11.054], [7.906, 9.977, 16.202], [9.369, 6.972, 15.267], [10.02, 10.718, 13.291], [10.112, 2.493, 15.97], [5.945, 8.025, 15.358], [1.146, 1.121, 16.427], [0.777, 6.077, 16.416], [2.102, 3.415, 15.112]]}, "run_times": ["melt and quench of 2 cells with the learned potential PET-MAD, 64 runs (167 atoms): 3,048 to 6,376 s each on 4 vCPUs (AMD EPYC, Intel Xeon).", "r²SCAN relaxation, 128 runs (167 atoms): 121 to 1,069 s each on 16 vCPUs (AMD EPYC, Intel Xeon).", "HSE06 single point, 2 runs (167 atoms): 649 to 962 s each on 16 vCPUs (Intel Xeon)."]}